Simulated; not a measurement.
{"formula": "MgMoO4", "space_group": "P2/c", "property": "relaxed structure and ground state", "method": {"name": "BLYP", "program": "dft", "in_general": "The crystal is relaxed with density functional theory in a plane-wave PAW code, using BLYP, a GGA functional, with spin. DFT starts from a learned potential's guess (PET-MAD or PET-OMat) where that lies near the starting structure, and from the starting structure too where the guess goes far. A few collinear magnetic orders are tried wherever a moment survives, and the relaxation keeps the starting symmetry unless such an order lowers it. All this is at 0 K, for perfectly ordered crystals, without zero-point energy, spin–orbit coupling, a Hubbard U or long-range dispersion forces.", "caveats": ["This is the dense wolframite form. The usual form is in C2/m, and is calculated apart."]}, "values": {"volume_Å3_per_atom": 11.53, "density_g_per_cm3": 4.42, "formation_energy_eV_per_atom": -2.442, "band_gap_eV": 2.44, "least_direct_gap_eV": 2.47, "magnetic_order": "none"}, "structure": {"cell": {"a": 4.763, "b": 5.839, "c": 4.974, "beta": 90.12}, "sites": [["Mg", "2e", 0, 0.1786, 0.25], ["Mo", "2f", 0.5, 0.6881, 0.25], ["O", "4g", 0.2441, 0.1252, 0.5982], ["O", "4g", 0.2849, 0.3911, 0.0585]], "relaxed_in": "BLYP", "starting_structure": "a calculated one from the Materials Cloud three-dimensional crystals database, as copied in the data set Massive Atomic Diversity", "before_relaxation": {"space_group": "P2/c", "cell": {"a": 4.697, "b": 5.69, "c": 4.884, "beta": 90.06}, "sites": [["Mg", "2e", 0, 0.1768, 0.25], ["Mo", "2f", 0.5, 0.6878, 0.25], ["O", "4g", 0.2428, 0.1214, 0.599], ["O", "4g", 0.2844, 0.3942, 0.0609]]}}, "notes_on_the_results": {"notes": ["Relaxed MgMoO₄: space group P2/c, 12 atoms in the primitive cell, 11.53 Å³ per atom, 4.42 g/cm³", "Neighbours: Mg has 6 O (2 at 2.07, 2 at 2.11 and 2 at 2.25 Å) [MgO₆ octahedron, angles 76 to 106°]. Mo has 6 O (2 at 1.80, 2 at 1.90 and 2 at 2.23 Å) [MoO₆ octahedron, uneven bonds, angles 73 to 105°]. O1 has 1 Mo at 1.80 Å and 2 Mg at 2.11 and 2.25 Å. O2 has 2 Mo at 1.90 and 2.23 Å and 1 Mg at 2.07 Å. The shortest Mg–Mg distance is 3.25 Å, Mo–Mo 3.32 Å and Mg–Mo 3.53 Å.", "Formation energy: −2.442 eV per atom, from hcp Mg (space group P6_3/mmc), bcc Mo (space group Im-3m) and O₂ molecules.", "Magnetism: no moments survive from a start with parallel spins.", "Band gap (BLYP): 2.44 eV, indirect, from the zone-boundary point k = (0.5, 0, 0) to the zone-boundary point k = (0, 0.5, 0). The least direct gap is 2.47 eV, at the zone-boundary point k = (0, 0.5, 0). Here k is in the reciprocal axes of the conventional cell."]}, "run_times": {"this_calculation": ["BLYP single point, 2 runs (12 atoms): 16 s (72 k-points, spin-polarised) and 20 s (256 k-points) on 4 vCPUs (Intel Xeon).", "BLYP relaxation (12 atoms, 72 k-points, 8 steps): 22 s on 4 vCPUs (Intel Xeon).", "BLYP single point with band energies, 2 runs (12 atoms, 72 k-points): 9 s (bands at 49 k-points) and 18 s (bands at 147 k-points) on 4 vCPUs (Intel Xeon).", "Together these used 5.7 vCPU-minutes."]}}